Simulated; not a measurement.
{"formula": "KPu(SO4)2", "space_group": "P-1", "property": "electric field gradients and quadrupole couplings", "method": {"name": "r²SCAN+U (U = 1 eV on Pu)", "program": "dft", "known_error": "In our tests on 74 crystals, none a known magnet or with a U, 83 quadrupole couplings lay typically 10% from the measured ones, but small ones can be far off, and in four salts with nearly degenerate d orbitals Fe's Mössbauer splittings were mostly 1.6 to 3 times too large."}, "notes": ["The gradients are for atoms at rest. Vzz is the tensor's principal value of largest size. A coupling is the size of eQVzz/h, for the isotope's tabulated quadrupole moment Q (Stone, IAEA, INDC(NDS)-0833, 2021). A site's number counts its element's sites in the structure's order.", "Spin–orbit coupling is left out, which can move the gradients at and beside Pu. In our tests it moved some heavy elements' by next to nothing, and Bi's in Bi₂Se₃ by over half.", "The gradients are those of the magnetic state, whose order, uneven filling of the orbitals or slight distortion can give a site a gradient or an asymmetry that the structure's symmetry forbids. Where it makes a site's atoms differ, the largest is given. An NQR line leaves out the hyperfine field of that order, which would split it.", "The remaining notes are on the crystal's structure and ground state.", "r²SCAN+U can choose the wrong magnetic order, or give one to a crystal that really has none."], "caution": "Some of these results are doubtful; see the notes after them.", "structure": {"cell": {"a": 5.408, "b": 6.964, "c": 8.429, "alpha": 86.37, "beta": 87.78, "gamma": 88.08}, "sites": [["K", "2i", 0.2446, 0.1519, 0.3168], ["Pu", "2i", 0.1866, 0.3151, 0.8006], ["S", "2i", 0.2605, 0.6708, 0.4279], ["S", "2i", 0.2796, 0.8029, 0.9517], ["O", "2i", 0.0349, 0.801, 0.4183], ["O", "2i", 0.1174, 0.6428, 0.916], ["O", "2i", 0.1691, 0.884, 0.0969], ["O", "2i", 0.2416, 0.5365, 0.2999], ["O", "2i", 0.2656, 0.5744, 0.5874], ["O", "2i", 0.2884, 0.9496, 0.8181], ["O", "2i", 0.4662, 0.2748, 0.0208], ["O", "2i", 0.484, 0.7874, 0.3973]], "relaxed_in": "r²SCAN+U (U = 1 eV on Pu)", "starting_structure": "a guess, made by putting other elements into another crystal's structure, and relaxing or resizing it with learned potentials"}, "values": {"sites": {"K": {"Vzz_1e21_V_per_m2": 1.99, "asymmetry": 0.37, "Vzz_axis": "at 89° to its shortest bond (to O)", "isotope": "39K", "quadrupole_coupling_size_MHz": 2.9, "highest_NQR_line_MHz": 1.48}, "Pu": {"Vzz_1e21_V_per_m2": null}, "S1": {"Vzz_1e21_V_per_m2": 0.82, "asymmetry": 0.5, "isotope": "33S", "quadrupole_coupling_size_MHz": 1.38, "highest_NQR_line_MHz": 0.718}, "S2": {"Vzz_1e21_V_per_m2": -0.93, "asymmetry": 0.86, "isotope": "33S", "quadrupole_coupling_size_MHz": 1.57, "highest_NQR_line_MHz": 0.876}, "O1": {"Vzz_1e21_V_per_m2": 13.0, "asymmetry": 0.22, "isotope": "17O", "quadrupole_coupling_size_MHz": 8.06, "highest_NQR_line_MHz": 2.39}, "O2": {"Vzz_1e21_V_per_m2": 13.3, "asymmetry": 0.2, "isotope": "17O", "quadrupole_coupling_size_MHz": 8.23, "highest_NQR_line_MHz": 2.45}, "O3": {"Vzz_1e21_V_per_m2": 13.1, "asymmetry": 0.22, "isotope": "17O", "quadrupole_coupling_size_MHz": 8.08, "highest_NQR_line_MHz": 2.4}, "O4": {"Vzz_1e21_V_per_m2": 13.0, "asymmetry": 0.16, "isotope": "17O", "quadrupole_coupling_size_MHz": 8.03, "highest_NQR_line_MHz": 2.4}, "O5": {"Vzz_1e21_V_per_m2": 13.8, "asymmetry": 0.09, "isotope": "17O", "quadrupole_coupling_size_MHz": 8.55, "highest_NQR_line_MHz": 2.56}, "O6": {"Vzz_1e21_V_per_m2": 13.5, "asymmetry": 0.15, "isotope": "17O", "quadrupole_coupling_size_MHz": 8.38, "highest_NQR_line_MHz": 2.5}, "O7": {"Vzz_1e21_V_per_m2": 13.7, "asymmetry": 0.1, "isotope": "17O", "quadrupole_coupling_size_MHz": 8.49, "highest_NQR_line_MHz": 2.54}, "O8": {"Vzz_1e21_V_per_m2": 13.4, "asymmetry": 0.2, "isotope": "17O", "quadrupole_coupling_size_MHz": 8.31, "highest_NQR_line_MHz": 2.47}}}, "ground_state": {"method": "r²SCAN+U", "program": "dft", "energy_above_hull_meV_per_atom": 0, "magnetic_order": "ferromagnetic", "kind_of_order_is_decided_in_this_method": false}, "notes_on_the_results": {"notes": ["In 10²¹ V/m², Vzz comes out as −29.0 (asymmetry 0.22) at Pu. That isn't given as a value, since the f shell may be partly filled, and this calculation can't be relied on for which of its orbitals are filled.", "Where the asymmetry is near 1, Vzz's sign and axis say little.", "The remaining notes are on the crystal's structure and ground state.", "The ground state's moments on plutonium are the spins alone, without the orbital moments that spin–orbit coupling brings. The real moments on plutonium, and their order, may be quite different, or they may vanish.", "The magnetic order is undecided, since the lowest states are too close to rank with confidence.", "The electrons with a U may settle in several states, and this is the lowest that a search found in this cell."]}, "run_times": {"this_property": ["r²SCAN+U single point with electric field gradients (24 atoms, 120 k-points, spin-polarised): 41 s on 16 vCPUs (AMD EPYC)."]}}